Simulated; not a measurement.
{"formula": "CdPo", "space_group": "F-43m", "property": "surface energy and work function", "of": {"face": "(1 1 0)", "termination": "CdPo, with CdPo at 2.37 Å beneath it as cut"}, "method": {"name": "r²SCAN+rVV10 on a slab", "program": "dft", "known_error": "In our r²SCAN tests, work functions were 0.2 eV too low on average and up to 0.7 (37 faces of 16 crystals), and five elements' mean surface energies within 21% of measurement; compounds' are untested."}, "notes": ["The surface stress is rough: in our test on one face of a metal, it went from 0.8 to 1.9 N/m with the mesh and the thickness.", "The cut breaks 6.3 Cd–Po (2.90 Å) bonds per nm², for the two new faces together.", "The values leave out spin–orbit coupling.", "The remaining notes are on the crystal's structure and ground state.", "Nearly all the compounds of Po from which the hull is built are copies of like elements' compounds, so a missing competing phase is likelier than usual."], "caution": "Some of these results are doubtful; see the notes after them.", "structure": {"cell": {"a": 6.706}, "sites": [["Cd", "4a", 0, 0, 0], ["Po", "4c", 0.25, 0.25, 0.25]], "relaxed_in": "r²SCAN+rVV10", "starting_structure": "a measured one from the Crystallography Open Database", "slab": {"atoms": 14, "thickness_A": 16.6, "surface_cell": {"a": 4.74, "b": 6.71, "gamma": 90.0}}}, "values": {"surface_energy_J_per_m2": 0.31, "work_function_eV": null, "tensile_surface_stress_averaged_over_directions_N_per_m": 0.4, "outer_atoms_move_out_from_slab_middle_A": {"Cd": -0.65, "Po": 0.26}}, "ground_state": {"method": "r²SCAN+rVV10", "program": "dft", "energy_above_hull_meV_per_atom": 0, "magnetic_order": "none"}, "notes_on_the_results": {"notes": ["The crystal has next to no gap, but the slab has one of 0.67 eV, and its Fermi level is taken at the middle of that. So its levels are unreliable, and aren't given as values.", "The atoms of so soft a crystal can stay where the learned potential left them, with forces under the limit, so the outer atoms' moves are unsure.", "The slab is bare and stoichiometric. A learned potential (PET-MAD) chose its cut and starting positions, from which r²SCAN+rVV10 relaxed it. A reconstruction may have been missed, and no other thickness was tried.", "The remaining notes are on the crystal's structure and ground state.", "The ground state's bands, in r²SCAN+rVV10, touch or overlap only slightly, and that functional can close a real gap."]}, "run_times": {"this_property": ["The learned potential PET-MAD, screening and relaxations of candidate slabs, 3 runs (at most 112 atoms): from 27 s (1 face) to 98 s (7 faces) on 16 vCPUs, summing to 2.6 min.", "r²SCAN+rVV10 relaxation in a fixed cell, 3 runs (cell with vacuum): from 2.4 min (8 atoms, 64 k-points, 5 steps) to 9.1 min (20 atoms, 36 k-points, 5 steps) on 16 vCPUs, summing to 16 min.", "r²SCAN+rVV10 single point, 2 runs (cell with vacuum): 97 s (14 atoms, 108 k-points) and 2.2 min (20 atoms, 81 k-points) on 16 vCPUs.", "r²SCAN+rVV10 single point, 4 runs: from 81 s (2 atoms, 3,024 k-points) to 2.8 min (4 atoms, 1,620 k-points) on 4 vCPUs (Intel Xeon), summing to 8.2 min.", "r²SCAN+rVV10 single point with band energies, 2 runs (cell with vacuum): 5.4 min (20 atoms, 81 k-points, bands at 16 k-points) and 5.4 min (14 atoms, 108 k-points, bands at 22 k-points) on 16 vCPUs (Intel Xeon).", "Together these used 9.4 vCPU-hours.", "These runs were for 3 cuts of its faces together."]}}